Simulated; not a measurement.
{"formula": "VRh2Pd", "space_group": "P4/mmm", "property": "magnetic moments under pressure", "method": {"name": "r²SCAN, from cells of slightly less and more volume with the shape and atoms relaxed, at 0 K", "program": "dft", "known_error": "In our tests of r²SCAN on three strongly magnetic metals, the net moment's fall with pressure was within 12% of the measured one in two of them, but three times too small in YFe₂, and in 29 crystals whose d ln m/d ln V was 1 or more, another meta-GGA found no magnetic order in half, and typically differed by a factor of two in the rest."}, "notes": ["The remaining notes are on the crystal's structure and ground state.", "r²SCAN can give a metal moments that are too large, or that the real one lacks, and can choose the wrong order."], "structure": {"cell": {"a": 3.849, "c": 3.716}, "sites": [["V", "1a", 0, 0, 0], ["Rh", "2e", 0, 0.5, 0.5], ["Pd", "1c", 0.5, 0.5, 0]], "relaxed_in": "r²SCAN", "starting_structure": "a calculated one from the Alexandria database"}, "values": {"log_moment_slope_with_log_volume": 6.55, "hydrostatic_bulk_modulus_GPa": 237}, "ground_state": {"method": "r²SCAN", "program": "dft", "energy_above_hull_meV_per_atom": 76, "magnetic_order": "antiferromagnetic"}, "notes_on_the_results": {"notes": ["With 2% less and more volume (steps of 0.02 in ln V), and the shape and atoms relaxed, in the same magnetic order, the pressure changes by +5.03 and −4.46 GPa, which is a bulk modulus of 237 GPa. Each 1% of volume changes a by 0.34% and c by 0.32%.", "The integral of the spin density's size, which is 0.28 μB per atom, changes by −12.23% when squeezed and by +13.98% when stretched, so d ln m/d ln V is 6.55."]}, "run_times": {"this_property": ["r²SCAN relaxation in a fixed cell, 5 runs (8 atoms, 9×9×9 k-mesh, spin-polarised, 1 step): 10 to 17 s each on 16 vCPUs, summing to 75 s."]}}